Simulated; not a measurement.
{"subject": "Segregation of Si in place of Ni to the Σ3 (112)[1-10] symmetric tilt boundary of NiAl (CsCl type)", "series": ["Guests in place of Ni at the Σ3 (112)[1-10] symmetric tilt boundary of NiAl (CsCl type), in which the guest changes", "Si in place of Ni at the grain boundaries of NiAl (CsCl type), in which the boundary changes"], "method": "Plane-wave PAW r²SCAN, at a cutoff of 480 eV, with no spin–orbit coupling, zero-point energy or entropy. The periodic cell has 176 sites and one guest for every 0.80 nm² of the boundary, 9.5 Å from its images. Its size is fixed, and its second boundary, whose atoms are held, is 13.0 Å away. The learned potential PET-MAD proposed forms at the boundary from 33 starts. r²SCAN relaxed 4 of those forms, mostly the likeliest to be lowest. The perfect crystal, in a cell of 128 sites, was searched likewise. Throughout, the perfect crystal included, the guest replaces one Ni atom. It may prefer another sort of site, which isn't compared here. A guest beside a vacancy wasn't tried, and a large one may lie lower there. Relaxations ran to 0.015 eV/Å, looser than the program's default, on 5 k-points with a Gaussian smearing of 0.25 eV. Each energy is a single point on 29 k-points, at a smearing of 0.15 eV, with a search for lower electronic states, extrapolated to no smearing. In those the program solves a few k-points and interpolates to the rest, which isn't its default, and the search's trials take a coarser mesh. The other cells' meshes are about as dense. The other methods are such single points on r²SCAN's lowest structures, scaled to their own volume of NiAl: PBEsol (360 eV, lengths × 0.9993) and RPBE (360 eV, lengths × 1.0186). Neighbours are an element's atoms up to 1.25 times as far as its nearest. A Bader charge is left out where the program warned that the basins are ill-defined. A segregation energy is a form's energy less that of the guest's lowest form in the perfect crystal, so a negative one means that the boundary binds it. Whether the guest would dissolve or precipitate isn't tested.", "known_errors": "In our tests on 6 cases in conducting compounds, twice the area moved the lowest segregation energy by 0.03 eV on average (3% of the mean size, and at most 0.05 eV), and the change in the work of separation by 0.02 eV on average (2% of the mean size, and at most 0.03 eV). Harder searches on other potentials found a form over 0.05 eV lower, in the bulk or at the boundary, in 1 of 20 random cases, and on the faces in 1 of 20. The wider cells were of NiAl, RuAl and TiN, the searches were in those, ZrN and TaN, and neither had a silicide or an antisite.", "lab_check": "Too few measurements could be compared to pass or fail our segregation energies in conducting compounds. Against the only one, a loosely measured free energy in NiAl, r²SCAN bound the guest too strongly, by 438% of the measured size.", "clean_boundary": {"method": "r²SCAN", "crystal": "CsCl type", "sigma": 3, "disorientation_deg": 60.0, "energy_J_m2": 0.427, "excess_volume_A": 0.12, "work_of_separation_J_m2": 3.9, "roomiest_hole_radius_A": 1.81, "roomiest_hole_radius_in_the_bulk_A": 1.6, "repeat_in_coincidence_cells": 1, "found_by": "A search of 1,011 trials on interatomic potentials, ranked by the learned PET-MAD, varied the grains' slide, the boundary's number of atoms and its repeat, at the crystal's composition. r²SCAN relaxed the lowest candidates, and this is the lowest of those that ended soundly, or the simplest that ties with it."}, "in_the_perfect_crystal": [{"form": "in place of Ni", "r²SCAN": {"site_without_the_guest": {"neighbours": "8 Al at a mean 2.48 Å and 6 Ni at a mean 2.86 Å", "Voronoi_volume_A3": 11.7}, "guest_to_neighbours_A": {"Al": [2.57, 2.57, 2.57, 2.57, 2.57, 2.57, 2.57, 2.57], "Ni": [2.82, 2.82, 2.82, 2.83, 2.83, 2.83]}, "guest_Voronoi_volume_A3": 12.6, "largest_move_of_the_host_A": 0.1, "guest_Bader_charge_e": -1.78}}], "at_the_boundary": [{"form": "in place of Ni, 1.3 Å from the plane", "such_places_per_nm2": 9.96, "r²SCAN": {"site_without_the_guest": {"neighbours": "7 Al at a mean 2.49 Å and 6 Ni at a mean 2.80 Å", "Voronoi_volume_A3": 12.0}, "guest_off_that_site_A": 0.37, "guest_to_neighbours_A": {"Ni": [2.24, 2.56, 2.56], "Al": [2.49, 2.6, 2.6, 2.61, 2.61, 2.69, 2.8]}, "guest_Voronoi_volume_A3": 12.6, "largest_move_of_the_host_A": 0.2, "segregation_energy_eV": -0.6}}, {"form": "in place of Ni, on the plane (the roomiest site)", "such_places_per_nm2": 4.98, "r²SCAN": {"site_without_the_guest": {"neighbours": "8 Al at a mean 2.52 Å and 6 Ni at a mean 2.88 Å", "Voronoi_volume_A3": 12.3}, "guest_to_neighbours_A": {"Al": [2.46, 2.6, 2.6, 2.68, 2.7, 2.7, 2.7, 2.7], "Ni": [2.66, 2.66, 2.66, 2.66, 3.09, 3.09]}, "guest_Voronoi_volume_A3": 13.0, "largest_move_of_the_host_A": 0.21, "guest_Bader_charge_e": -1.6, "segregation_energy_eV": -0.12}}, {"form": "in place of Ni, 2.4 Å from the plane", "such_places_per_nm2": 9.96, "r²SCAN": {"site_without_the_guest": {"neighbours": "8 Al at a mean 2.48 Å and 6 Ni at a mean 2.88 Å", "Voronoi_volume_A3": 11.8}, "guest_to_neighbours_A": {"Al": [2.5, 2.52, 2.52, 2.52, 2.61, 2.63, 2.63, 2.75], "Ni": [2.54, 2.54, 2.63, 3.1, 3.11, 3.12]}, "guest_Voronoi_volume_A3": 12.4, "largest_move_of_the_host_A": 0.25, "guest_Bader_charge_e": -1.67, "segregation_energy_eV": 0.05}}, {"form": "in place of Ni, 3.6 Å from the plane (the tightest site)", "such_places_per_nm2": 9.96, "r²SCAN": {"site_without_the_guest": {"neighbours": "8 Al at a mean 2.47 Å and 6 Ni at a mean 2.86 Å", "Voronoi_volume_A3": 11.6}, "guest_to_neighbours_A": {"Al": [2.5, 2.55, 2.55, 2.56, 2.56, 2.59, 2.59, 2.62], "Ni": [2.65, 2.67, 2.67, 2.96, 3.0, 3.0]}, "guest_Voronoi_volume_A3": 12.4, "largest_move_of_the_host_A": 0.16, "segregation_energy_eV": 0.13}}], "lowest_form": {"segregation_energy_eV": {"r²SCAN": -0.6, "PBEsol": -0.58, "RPBE": -0.53}, "agreement": "The methods agree on the sign. In r²SCAN, PBEsol and RPBE the boundary binds the guest. They span 0.07 eV, or 12% of the largest."}, "cohesion": {"method": "The cell is parted at a weak cut, though not the weakest, by 13 Å of vacuum, with a dipole correction, and relaxed. The change in the work of separation is the guest's energy on the faces less that in its lowest form at the boundary (Rice and Wang's measure), so a positive one strengthens it and a negative one embrittles it. This is ideal brittle parting, with no plasticity, and it matters only as far as the guest gathers there. r²SCAN relaxed 3 of the potential's forms on the faces.", "lab_check": "Too few measurements could be compared to pass or fail our changes to cohesion in conducting compounds. r²SCAN had the right sign for 0 of 2 guests that mechanical tests find to strengthen NiAl's boundaries, or for 2 of 2 with the guest left where the cut finds it. No other compound was checked.", "with_the_guest_in_its_lowest_form_on_or_just_under_either_face": {"form": "1.0 Å beyond the outermost plane of a face that ends in Al and Ni, with one Ni site left empty on the other face", "r²SCAN": {"site_without_the_guest": {"neighbours": "5 Al at a mean 2.41 Å and 3 Ni at a mean 2.73 Å"}, "guest_to_neighbours_A": {"Ni": [2.27, 2.27, 2.39], "Al": [2.6, 2.87, 2.87]}, "largest_move_of_the_host_A": 0.16, "guest_Bader_charge_e": -0.12, "change_in_work_function_eV": 0.3, "segregation_energy_eV": -2.43}, "change_in_work_of_separation_eV_per_guest": {"r²SCAN": -1.84, "PBEsol": -1.71, "RPBE": -1.45}, "at_this_coverage": {"r²SCAN": {"J_m2": -0.37, "percent_of_the_clean_work": -9.4}}, "agreement": "The methods agree on the sign. In r²SCAN, PBEsol and RPBE it lowers the work of this parting, which may not be the easiest. They span 0.39 eV, or 21% of the largest."}, "with_the_guest_left_where_that_cut_finds_it": "the same form"}, "structure": {"about": "The lowest form at the boundary, relaxed in r²SCAN, in Å, from the guest outwards. The boundary is normal to z.", "cell": [[8.1, 4.96, 0.0], [-8.1, 4.96, 0.0], [0.0, 0.0, 25.951]], "atoms": "Si 0.00 0.00 0.00; Ni 0.00 -0.25 2.22; Al 0.00 2.46 -0.41; Ni 1.96 1.38 0.90; Ni -1.96 1.38 0.90; Al 2.13 -1.11 0.99; Al -2.13 -1.11 0.99; Al 2.05 0.65 -1.48; Al -2.05 0.65 -1.48; Al 0.00 -2.67 -0.37; Al 0.00 -1.00 -2.62; Ni 0.00 1.48 -2.68; Ni 2.04 -1.84 -1.42; Ni -2.05 -1.84 -1.42; Al 0.00 2.24 2.24; Al 0.00 -2.74 2.25; Al 2.03 0.58 3.33; Al -2.03 0.58 3.33; Ni 2.04 3.13 -1.44; Ni -2.04 3.13 -1.44; Ni -4.04 -0.17 -0.33; Ni 4.04 -0.17 -0.33; Ni 2.02 -3.53 0.92; Ni -2.02 -3.53 0.92; Ni 2.01 -0.18 -3.78; Ni -2.01 -0.18 -3.78; Ni 2.03 -1.90 3.32; Ni -2.03 -1.90 3.32; Ni 0.00 -3.48 -2.63; Ni 4.07 -0.21 2.22; Ni -4.08 -0.21 2.22; Al 4.03 2.27 -0.37; Al -4.03 2.27 -0.37; Al 0.00 -1.08 4.53; Ni 0.00 1.39 4.51; Al 0.00 3.98 -2.66; Ni 0.00 4.86 -0.32; Al 2.02 2.31 -3.81; Al -2.02 2.31 -3.81; Ni 2.01 3.07 3.29; Ni -2.02 3.07 3.29; Al 4.05 -1.01 -2.64; Al -4.05 -1.01 -2.64; Al 0.00 0.64 -4.99; Al 2.02 -2.66 -3.80; Al -2.02 -2.66 -3.80; Ni 4.06 1.46 -2.66; Ni -4.07 1.46 -2.66; Al 4.03 2.23 2.25; Al -4.03 2.23 2.25; Ni 0.00 4.74 2.20; Ni 0.00 -1.85 -4.96; Ni 0.00 -3.57 4.53; Ni 0.00 3.13 -4.99; Al 0.00 3.89 4.50; Ni -2.03 -0.25 5.68; Ni 2.03 -0.25 5.68; Al 4.06 -1.07 4.51; Al -4.06 -1.07 4.51; Al 6.07 -1.06 0.94; Al -6.07 -1.05 0.94; Ni 4.06 1.40 4.52; Ni -4.06 1.40 4.52; Al 6.07 0.63 -1.46; Al -6.07 0.63 -1.46; Al 2.02 2.24 5.66; Al -2.02 2.24 5.66; Al 4.04 0.63 -4.98; Al -4.04 0.63 -4.98; Al 2.02 -1.01 -6.13; Al -2.02 -1.01 -6.13; Al 0.00 -4.32 -4.98; Al 2.02 -2.72 5.68; Al -2.03 -2.72 5.68; Ni 2.02 1.48 -6.16; Ni -2.02 1.48 -6.16; Ni 4.04 -1.85 -4.96; Ni -4.04 -1.85 -4.96; Al 0.00 0.58 6.85; Al 6.08 0.58 3.33; Al -6.09 0.58 3.33; Ni 0.00 -1.91 6.84; Ni 6.07 -0.17 -3.82; Ni -6.07 -0.17 -3.82; Ni 0.00 -0.19 -7.31; Ni 2.03 -3.49 -6.16; Ni -2.03 -3.49 -6.16; Ni 0.00 3.06 6.83; Al 0.00 2.28 -7.32; Al 0.00 -2.68 -7.31; Al 4.05 0.58 6.85; Al -4.05 0.58 6.85; Al 0.00 -4.38 6.86; Ni 4.05 -1.90 6.83; Ni -4.05 -1.91 6.83; Ni 6.08 -0.24 5.68; Al 2.03 -1.05 8.01; Ni -6.08 -0.24 5.68; Al -2.03 -1.05 8.01; Ni 4.05 -0.19 -7.31; Ni -4.05 -0.19 -7.31; Ni 2.02 1.44 8.03; Ni -2.03 1.44 8.03; Al 4.05 2.29 -7.32; Al -4.05 2.29 -7.32; Al 6.07 -1.01 -6.14; Al -6.07 -1.01 -6.14; Ni 0.00 4.76 -7.30; Al 2.02 0.62 -8.48; Al -2.02 0.62 -8.48; Ni 2.02 -1.84 -8.45; Ni -2.02 -1.84 -8.45; Ni 2.02 -3.53 8.04; Ni -2.03 -3.53 8.04; Ni 0.00 -0.22 9.18; Ni 2.03 3.12 -8.46; Ni -2.03 3.12 -8.46; Al 0.00 2.25 9.19; Al 0.00 -2.71 9.20; Al 0.00 -1.04 -9.66; Ni 0.00 1.43 -9.68; Ni 4.05 -0.22 9.18; Ni -4.05 -0.22 9.18; Al 6.07 -1.05 8.01; Al -6.08 -1.05 8.01; Al 4.05 2.26 9.19; Al -4.05 2.26 9.19; Ni 0.00 -3.53 -9.68; Ni 0.00 4.74 9.19; Al 0.00 3.92 -9.65; Al 6.07 0.62 -8.48; Al -6.08 0.62 -8.48; Al 4.05 -1.04 -9.65; Al -4.05 -1.04 -9.65; Al 2.02 0.60 10.36; Al -2.03 0.60 10.36; Ni 4.05 1.43 -9.68; Ni -4.05 1.43 -9.68; Ni -2.03 -1.86 10.33; Ni 2.03 -1.86 10.33; Ni 2.02 -0.25 -10.78; Ni -2.03 -0.25 -10.78; Ni 2.02 3.10 10.33; Ni -2.03 3.10 10.33; Al -2.02 2.26 -10.73; Al 2.02 2.26 -10.73; Al 2.02 -2.70 -10.73; Al -2.03 -2.70 -10.73; Al 0.00 -1.05 11.53; Ni 0.00 1.42 11.56; Al 6.07 0.60 10.36; Al -6.08 0.60 10.36; Al 0.00 0.62 -12.04; Ni 0.00 -3.54 11.56; Ni 0.00 -1.86 -12.04; Al 0.00 3.91 11.53; Al 4.05 -1.05 11.53; Al -4.05 -1.05 11.53; Ni 4.05 1.42 11.56; Ni -4.05 1.42 11.56; Ni -6.08 -0.25 -10.78; Ni 6.08 -0.25 -10.78; Ni 0.00 3.10 -12.04; Al 4.05 0.62 -12.04; Al -4.05 0.62 -12.04; Al 0.00 -4.34 -12.04; Ni 2.02 -0.25 12.66; Ni -2.03 -0.25 12.66; Ni 4.05 -1.86 -12.04; Ni -4.05 -1.86 -12.04; Al -2.02 2.26 12.61; Al 2.02 2.26 12.61; Al 2.02 -2.70 12.61; Al -2.03 -2.70 12.61; Ni -6.08 -0.25 12.66; Ni 6.08 -0.25 12.66"}, "run_times": ["relaxations with the learned potential PET-MAD, which propose the guest's sites, 3 runs (128 to 176 atoms): 67 to 214 s each on 16 vCPUs (AMD EPYC).", "r²SCAN relaxation, 9 runs (128 to 176 atoms): 86 to 403 s each on 8 vCPUs (AMD EPYC).", "r²SCAN single point, with a search for lower electronic states, in the DFT code, 4 runs (128 to 176 atoms): 30 to 93 s each on one H200.", "r²SCAN single point, with a search for lower electronic states, in the DFT code, 5 runs (128 to 176 atoms): 261 to 1,053 s each on 16 vCPUs (AMD EPYC, Intel Xeon).", "PBEsol stresses of the perfect crystal, for its lattice, in the DFT code (2 atoms): 5 s on 16 vCPUs (AMD EPYC).", "PBEsol single point, with a search for lower electronic states, in the DFT code, 2 runs (128 to 176 atoms): 20 to 21 s each on one H200.", "PBEsol single point, with a search for lower electronic states, in the DFT code, 3 runs (128 to 176 atoms): 56 to 456 s each on 16 vCPUs (AMD EPYC).", "RPBE stresses of the perfect crystal, for its lattice, in the DFT code (2 atoms): 7 s on 16 vCPUs (AMD EPYC).", "RPBE single point, with a search for lower electronic states, in the DFT code, 3 runs (128 to 176 atoms): 21 to 27 s each on one H200.", "RPBE single point, with a search for lower electronic states, in the DFT code, 3 runs (128 to 176 atoms): 88 to 394 s each on 16 vCPUs (AMD EPYC).", "r²SCAN relaxation, 4 runs (176 atoms): 12 to 18 s each on one H200.", "PBEsol single point, with a search for lower electronic states, in the DFT code (176 atoms): 29 s on one H100."]}